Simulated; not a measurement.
{"formula": "Gd6Ni2Sn", "space_group": "Immm", "property": "Mössbauer parameters", "of": {"nucleus": "155Gd"}, "method": {"name": "r²SCAN", "program": "dft", "known_error": "In our tests its isomer shifts missed 17 measured ones by 0.02 mm/s on average, of a range of 0.7."}, "notes": ["The parameters are for atoms at rest. Velocities are for the γ ray of 86.5 keV. The coupling is eQVzz, for the ground level's tabulated quadrupole moment Q of +1270 mb (Stone, IAEA, INDC(NDS)-0833, 2021). A site's number counts its element's sites in the structure's order.", "The isomer shift is against a source in SmPd₃, from the density at the nucleus by a straight line that is fitted to the measured shifts of 17 sites. Thirteen of those sites are in closely related silicides, and none is in an oxide. In our tests on three metals, Vzz was 0.4 to 1.6 times the measured one.", "Spin–orbit coupling is left out, which can move the gradients at and beside Gd and Sn. In our tests it moved some heavy elements' by next to nothing, and Bi's in Bi₂Se₃ by over half.", "The gradients are those of the magnetic state, whose order, uneven filling of the orbitals or slight distortion can give a site a gradient or an asymmetry that the structure's symmetry forbids.", "The remaining notes are on the crystal's structure and ground state.", "r²SCAN can choose the wrong magnetic order in a metal."], "values": {"sites": {"Gd1": {"isomer_shift_mm_per_s": 0.17, "quadrupole_coupling_mm_per_s": 3.88, "Vzz_1e21_V_per_m2": 8.8, "asymmetry": 0.32, "Vzz_axis": "along a"}, "Gd2": {"isomer_shift_mm_per_s": 0.08, "quadrupole_coupling_mm_per_s": 2.06, "Vzz_1e21_V_per_m2": 4.67, "asymmetry": 0.53, "Vzz_axis": "along b"}, "Gd3": {"isomer_shift_mm_per_s": 0.17, "quadrupole_coupling_mm_per_s": -5.52, "Vzz_1e21_V_per_m2": -12.5, "asymmetry": 0.39, "Vzz_axis": "towards a neighbouring Ni"}}, "mean_isomer_shift_mm_per_s": 0.14}, "structure": {"cell": {"a": 9.318, "b": 9.632, "c": 10.489}, "sites": [["Gd", "8l", 0, 0.3009, 0.2329], ["Gd", "8m", 0.1894, 0, 0.1718], ["Gd", "8n", 0.2971, 0.3132, 0], ["Ni", "4g", 0, 0.1496, 0], ["Ni", "4i", 0, 0, 0.3794], ["Sn", "2b", 0, 0.5, 0.5], ["Sn", "2d", 0.5, 0, 0.5]], "relaxed_in": "r²SCAN", "starting_structure": "a calculated one from the Open Quantum Materials Database"}, "ground_state": {"method": "r²SCAN", "program": "dft", "energy_above_hull_meV_per_atom": 37, "magnetic_order": "antiferromagnetic"}, "notes_on_the_results": {"notes": ["No hyperfine field is given, since in our tests at Eu and Gd its contact part was 3 to 8 times the whole measured field."]}, "run_times": {"this_property": ["r²SCAN single point with electric field gradients, 2 runs (36 atoms, spin-polarised): 1.9 min (54 k-points) and 7.2 min (120 k-points) on 16 vCPUs (AMD EPYC)."]}}